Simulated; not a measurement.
{"material": "amorphous SiO₂/largely crystalline HfO₂ with an oxide layer of 50% Al and 50% Ga", "family": "dipole layers between amorphous silica and largely crystalline hafnia", "design": {"dopant": "Ga", "codopant": "Al", "share": 50}, "added_cations_1e14_per_cm2": {"Al": 3.63, "Ga": 3.63}, "method": "Learned potentials made this structure. NEP89 quenched the two films, and PET-MAD relaxed them, and then, with every mass set to 25 u, melted the middle of the stack at 5000 K, held it at 3200 K for 4.5 ps, cooled it to 1400 K in 9 ps and then to 100 K, and relaxed it. r²SCAN at 500 eV (PAW, Γ point, dipole correction) then relaxed it for up to 12 steps, towards 0.12 eV/Å. Atoms tagged 0 stayed where the potentials put them, and those tagged 2 moved as one body. The undoped stacks' and crystalline oxides' values were calculated beforehand in the DFT code, with the same PAW files. A threshold shift is the vacuum step of a blank, which is the same stack with a layer of HfO₂, less this stack's.", "check_against_measurements": "This method missed its check: for six elements, differences between mean shifts were 0.32 V off, where 0.25 was allowed and predicting no change gives 0.44. That supports a large change's direction, and not its size. The other quantities are unchecked. Measured with Al alone, in other stacks: +40 mV for each 10¹⁴/cm² (Suarez-Segovia et al., IEEE Electron Device Letters), and +0.12 V for 0.56 nm of its oxide (Zheng et al., IEEE Transactions on Electron Devices, 2022). No measured shift was compared for Ga.", "limits": "There is no silicon channel, gate metal or fixed charge, and the layer was put at the interface by hand. The potentials have no explicit long-range electrostatics. PET-MAD's energies favour large dipoles more than r²SCAN's do, so it probably exaggerates differences between layers. The slab's free faces can set its gap. The melt's height is fixed by an assumed volume for each oxide, which the added thickness mostly repeats.", "note": "This is one small glass. Its step scatters from glass to glass by 0.6 to 1.2 V, depending on the layer, so only the mean of many is a prediction. A state's shares are as the DFT code divides it among the atoms, and another division would give other shares.", "zero_of_the_shifts": "The blank only adds HfO₂ to HfO₂, which should shift nothing, yet its vacuum step lies 0.26 ± 0.05 V from that of the stack with no layer, for an unknown cause. So the zero of these shifts is unsure by about that much, and those from the blank were mostly more negative than the measured ones.", "threshold_shift_of_all_cells_V": {"mean": 0.173, "standard_error": 0.076, "cells": 128, "mean_from_the_stack_with_no_layer": 0.437}, "r2SCAN": {"vacuum_step_hafnia_less_silica_eV": -1.534, "slab_gap_eV": 3.807, "highest_filled_state_shares": {"O": 0.96, "Si": 0.03, "Hf": 0.0, "Al": 0.01, "Ga": 0.0}, "lowest_empty_state_shares": {"O": 0.51, "Si": 0.01, "Hf": 0.4, "Al": 0.01, "Ga": 0.07}, "threshold_shift_V": 0.565, "largest_force_left_eV_per_angstrom": 0.115, "dopants": {"Al": {"effective_coordination_number": 4.28, "oxygen_bond_angstrom": 1.822, "share_of_its_oxygens_on_Si": 0.36, "share_of_its_oxygens_on_Hf": 0.79}, "Ga": {"effective_coordination_number": 4.08, "oxygen_bond_angstrom": 1.874, "share_of_its_oxygens_on_Si": 0.38, "share_of_its_oxygens_on_Hf": 0.77}}, "Si_O_Si_bridges": 41, "oxygens_on_one_Si": 14, "O_O_bonds": 0}, "structure_from_the_learned_potentials": {"cell_angstrom": [10.5, 10.5, 29.0], "elements": "O O O Si O O Si O O Si Si Si O O Si Si O Si O Si O Si Si Si O O Si O Si O O O Si Si O O Si O O Si O O Si O O O O O O O O O O Si O Si Si O O Si O O O O O O O O Si O O O O Hf Hf O O O O O O O O Hf Hf O O Hf O O O Hf O O O O Hf Hf O O O O Hf O Hf O O O Hf O Hf Hf O O O O O Hf Hf Hf O O O Hf Hf O O Hf O Hf O O O Hf O Hf O O O O Hf O Hf O O Al Ga O Al O O O O O Al O Al O O O Ga Ga Ga O", "tags": "01101111001111000100001000001101110101111011110100001100111001111000101021211221222121121211111111222211122221221211122112212211122222112112221111111111111111111111", "positions_angstrom": [[9.99, 1.163, 5.669], [6.689, 1.102, 11.399], [6.509, 8.842, 15.568], [6.334, 0.602, 7.459], [10.218, 8.462, 9.635], [9.473, 8.375, 15.138], [9.966, 4.132, 10.789], [9.608, 0.655, 9.84], [8.33, 4.993, 8.162], [7.31, 4.896, 9.426], [0.332, 1.632, 9.463], [4.505, 8.422, 10.238], [8.254, 9.49, 11.012], [2.855, 0.804, 11.931], [10.016, 8.405, 8.05], [2.273, 7.023, 7.279], [2.165, 5.665, 6.381], [9.853, 7.413, 13.765], [5.89, 4.426, 8.745], [10.462, 2.546, 6.458], [2.137, 4.033, 8.451], [7.879, 7.685, 6.236], [3.703, 5.839, 11.817], [8.198, 4.75, 6.545], [9.816, 9.944, 7.549], [5.176, 10.099, 6.907], [4.969, 8.501, 7.129], [7.59, 0.715, 6.441], [6.435, 0.966, 13.002], [7.092, 6.053, 10.696], [8.616, 7.689, 7.674], [3.513, 2.286, 14.037], [3.484, 0.79, 13.41], [9.798, 9.727, 10.565], [2.608, 6.528, 8.804], [8.395, 3.948, 10.296], [9.007, 10.452, 6.224], [3.42, 4.598, 15.593], [2.876, 4.894, 10.803], [6.93, 10.271, 10.455], [4.114, 7.915, 14.735], [3.49, 7.952, 6.685], [7.371, 6.374, 12.333], [0.644, 8.183, 13.235], [0.355, 2.797, 10.545], [7.619, 0.136, 13.674], [8.546, 9.016, 5.472], [10.058, 4.348, 12.354], [6.987, 0.029, 8.824], [0.841, 7.789, 7.329], [8.214, 6.169, 5.702], [1.482, 3.083, 6.098], [4.445, 7.022, 11.004], [5.737, 7.668, 14.698], [6.249, 7.796, 6.391], [5.566, 3.624, 7.347], [1.931, 5.206, 9.546], [6.279, 7.312, 13.224], [1.74, 0.805, 9.52], [2.477, 4.132, 6.866], [10.492, 2.224, 8.041], [6.385, 2.414, 13.828], [5.675, 9.34, 10.864], [3.064, 9.176, 10.4], [4.774, 4.882, 12.585], [5.664, 2.043, 7.659], [4.088, 3.887, 6.718], [4.992, 8.235, 8.718], [2.096, 10.403, 10.825], [6.736, 4.058, 6.298], [0.352, 5.287, 9.965], [9.41, 3.754, 6.115], [3.583, 0.231, 21.514], [8.302, 0.121, 19.258], [2.171, 5.487, 21.999], [2.368, 1.11, 19.299], [4.02, 1.617, 16.895], [8.792, 1.989, 23.478], [8.794, 8.985, 23.48], [4.732, 5.495, 18.209], [1.056, 0.238, 21.714], [6.307, 3.739, 21.714], [0.734, 8.988, 23.525], [8.605, 3.89, 19.367], [10.087, 0.237, 23.106], [4.466, 8.131, 17.811], [1.848, 7.287, 15.544], [2.172, 8.987, 21.999], [10.087, 0.562, 15.313], [8.792, 5.489, 23.481], [7.554, 5.055, 13.246], [0.929, 5.284, 18.46], [2.462, 3.88, 18.105], [6.054, 0.027, 18.611], [7.61, 5.548, 19.963], [6.046, 4.011, 15.783], [4.779, 3.819, 14.195], [8.317, 10.095, 15.419], [8.835, 7.232, 21.521], [3.542, 8.985, 23.472], [8.835, 0.233, 21.523], [0.733, 1.988, 23.527], [3.601, 6.546, 16.341], [7.416, 8.751, 19.796], [0.994, 10.229, 18.894], [6.308, 0.24, 21.713], [3.582, 3.735, 21.516], [1.054, 3.737, 21.711], [4.835, 7.237, 23.1], [9.914, 9.143, 19.523], [7.423, 8.988, 22.006], [2.17, 1.988, 21.998], [1.19, 9.561, 16.982], [5.981, 1.988, 23.527], [2.301, 8.85, 19.804], [10.187, 6.857, 17.738], [10.11, 5.487, 19.86], [4.835, 0.236, 23.099], [10.087, 3.737, 23.105], [9.823, 2.258, 16.578], [7.835, 2.023, 19.848], [1.057, 7.237, 21.713], [6.308, 7.239, 21.715], [3.466, 7.332, 19.378], [4.835, 3.737, 23.1], [5.982, 5.487, 23.528], [1.347, 2.1, 16.104], [6.427, 8.694, 17.725], [0.651, 9.959, 11.454], [7.422, 1.989, 22.005], [3.54, 1.986, 23.469], [3.542, 5.489, 23.47], [0.735, 5.486, 23.525], [10.087, 7.237, 23.105], [4.847, 2.877, 19.339], [8.826, 7.177, 19.363], [3.584, 7.233, 21.514], [2.725, 6.428, 12.913], [9.95, 1.039, 18.314], [8.832, 3.736, 21.523], [7.422, 5.488, 22.007], [5.982, 8.99, 23.527], [4.354, 1.155, 18.758], [8.239, 9.606, 17.412], [7.866, 1.486, 16.273], [3.815, 4.254, 19.247], [2.896, 2.997, 16.555], [5.68, 6.444, 15.829], [9.195, 4.657, 13.785], [10.0, 6.008, 14.529], [8.739, 7.29, 12.575], [2.583, 5.492, 19.928], [2.277, 6.751, 17.871], [8.964, 3.444, 15.073], [7.295, 2.88, 15.361], [10.193, 3.753, 17.914], [6.37, 5.329, 17.241], [5.008, 0.249, 13.337], [7.544, 4.122, 17.754], [7.293, 6.897, 17.868], [1.384, 0.3, 15.557], [0.34, 7.902, 16.411], [2.318, 7.888, 13.848], [2.572, 10.242, 14.315]]}, "structure_after_r2SCAN": {"cell_angstrom": [10.5, 10.5, 29.0], "elements": "O O O Si O O Si O O Si Si Si O O Si Si O Si O Si O Si Si Si O O Si O Si O O O Si Si O O Si O O Si O O Si O O O O O O O O O O Si O Si Si O O Si O O O O O O O O Si O O O O Hf Hf O O O O O O O O Hf Hf O O Hf O O O Hf O O O O Hf Hf O O O O Hf O Hf O O O Hf O Hf Hf O O O O O Hf Hf Hf O O O Hf Hf O O Hf O Hf O O O Hf O Hf O O O O Hf O Hf O O Al Ga O Al O O O O O Al O Al O O O Ga Ga Ga O", "tags": "01101111001111000100001000001101110101111011110100001100111001111000101021211221222121121211111111222211122221221211122112212211122222112112221111111111111111111111", "positions_angstrom": [[9.99, 1.163, 5.669], [6.646, 1.102, 11.397], [6.317, 8.606, 15.464], [6.334, 0.602, 7.459], [10.211, 8.451, 9.634], [9.208, 8.062, 15.15], [9.961, 4.083, 10.78], [9.64, 0.645, 9.851], [8.33, 4.993, 8.162], [7.31, 4.896, 9.426], [0.356, 1.617, 9.447], [4.53, 8.41, 10.237], [8.266, 9.502, 11.017], [2.831, 0.82, 11.901], [10.016, 8.405, 8.05], [2.273, 7.023, 7.279], [2.165, 5.665, 6.381], [9.713, 7.243, 13.737], [5.89, 4.426, 8.745], [10.462, 2.546, 6.458], [2.137, 4.033, 8.451], [7.879, 7.685, 6.236], [3.577, 5.932, 11.767], [8.198, 4.75, 6.545], [9.816, 9.944, 7.549], [5.176, 10.099, 6.907], [4.969, 8.501, 7.129], [7.59, 0.715, 6.441], [6.368, 0.906, 12.999], [7.033, 5.999, 10.658], [8.616, 7.689, 7.674], [3.426, 2.107, 14.129], [3.422, 0.659, 13.382], [9.811, 9.713, 10.575], [2.608, 6.528, 8.804], [8.394, 3.926, 10.272], [9.007, 10.452, 6.224], [3.194, 4.385, 15.424], [2.885, 4.862, 10.778], [6.935, 10.272, 10.457], [3.982, 7.703, 14.527], [3.49, 7.952, 6.685], [7.29, 6.252, 12.286], [0.376, 8.238, 13.316], [0.4, 2.783, 10.523], [7.51, -0.029, 13.59], [8.546, 9.016, 5.472], [9.965, 4.185, 12.358], [6.987, 0.029, 8.824], [0.841, 7.789, 7.329], [8.214, 6.169, 5.702], [1.482, 3.083, 6.098], [4.492, 6.986, 10.954], [5.59, 7.442, 14.562], [6.249, 7.796, 6.391], [5.566, 3.624, 7.347], [1.92, 5.202, 9.543], [6.226, 7.222, 13.113], [1.755, 0.774, 9.48], [2.477, 4.132, 6.866], [10.492, 2.224, 8.041], [6.292, 2.308, 13.873], [5.7, 9.316, 10.866], [3.096, 9.17, 10.406], [4.499, 5.038, 12.764], [5.664, 2.043, 7.659], [4.088, 3.887, 6.718], [4.992, 8.235, 8.718], [2.109, 10.386, 10.791], [6.736, 4.058, 6.298], [0.347, 5.27, 9.997], [9.41, 3.754, 6.115], [3.415, -0.183, 21.256], [8.159, -0.222, 19.057], [2.002, 5.073, 21.741], [2.074, 0.948, 19.4], [3.54, 1.049, 16.834], [8.623, 1.575, 23.221], [8.625, 8.571, 23.222], [4.612, 5.18, 18.245], [0.887, -0.176, 21.456], [6.138, 3.325, 21.456], [0.565, 8.574, 23.268], [8.465, 3.507, 19.134], [9.919, -0.177, 22.848], [4.283, 7.735, 17.563], [1.713, 7.205, 15.342], [2.003, 8.573, 21.742], [9.968, 0.19, 15.219], [8.624, 5.075, 23.223], [7.407, 4.92, 13.205], [0.784, 4.901, 18.238], [2.346, 3.511, 17.86], [5.747, -0.363, 18.483], [7.428, 5.114, 19.685], [5.655, 3.704, 15.889], [4.7, 3.689, 14.133], [8.147, 9.836, 15.306], [8.666, 6.818, 21.264], [3.373, 8.571, 23.214], [8.667, -0.181, 21.265], [0.565, 1.574, 23.269], [3.394, 6.337, 16.055], [7.255, 8.381, 19.582], [0.822, 9.948, 18.847], [6.139, -0.174, 21.456], [3.414, 3.321, 21.258], [0.886, 3.323, 21.453], [4.667, 6.823, 22.843], [9.766, 8.777, 19.328], [7.255, 8.574, 21.749], [2.001, 1.574, 21.741], [1.072, 9.302, 16.917], [5.813, 1.574, 23.27], [2.19, 8.509, 19.56], [10.054, 6.523, 17.562], [9.93, 5.099, 19.626], [4.666, -0.178, 22.842], [9.919, 3.323, 22.847], [9.72, 1.932, 16.364], [7.64, 1.668, 19.602], [0.888, 6.823, 21.455], [6.14, 6.825, 21.458], [3.313, 6.904, 19.123], [4.667, 3.323, 22.842], [5.813, 5.073, 23.27], [1.181, 1.857, 15.802], [6.22, 8.385, 17.581], [0.686, 9.92, 11.444], [7.253, 1.575, 21.748], [3.372, 1.572, 23.212], [3.374, 5.075, 23.213], [0.566, 5.072, 23.268], [9.919, 6.823, 22.847], [4.681, 2.459, 19.069], [8.671, 6.812, 19.123], [3.416, 6.819, 21.257], [2.422, 6.74, 12.493], [9.808, 0.711, 18.175], [8.664, 3.322, 21.265], [7.254, 5.074, 21.75], [5.813, 8.576, 23.269], [4.047, 0.739, 18.693], [8.024, 9.298, 17.278], [7.747, 1.21, 16.217], [3.638, 3.843, 19.076], [2.782, 2.653, 16.28], [5.501, 6.141, 15.609], [9.039, 4.458, 13.757], [9.918, 5.811, 14.445], [8.673, 7.11, 12.498], [2.361, 5.095, 19.695], [2.11, 6.368, 17.62], [8.787, 3.237, 15.034], [7.139, 2.79, 15.684], [10.061, 3.361, 17.755], [6.152, 5.044, 17.181], [4.941, 0.148, 13.289], [7.441, 3.761, 17.395], [7.116, 6.561, 17.678], [1.292, 0.013, 15.49], [0.201, 7.656, 16.3], [2.146, 8.017, 13.694], [2.476, 10.023, 14.165]]}, "run_times": ["melt and quench of 2 cells with the learned potential PET-MAD, 64 runs (164 atoms): 2,013 to 5,082 s each on 4 vCPUs (AMD EPYC, Intel Xeon).", "r²SCAN relaxation, 128 runs (164 atoms): 107 to 628 s each on 16 vCPUs (AMD EPYC, Intel Xeon).", "HSE06 single point, 4 runs (164 atoms): 346 to 918 s each on 16 vCPUs (AMD EPYC, Intel Xeon)."]}